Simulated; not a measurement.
{"material": "amorphous Hf₀.₆La₀.₄O₁.₈ on Si", "family": "amorphous insulators on silicon, germanium and other cubic channels", "design": {"channel": "Si", "host": "Hf", "guest": "La", "share": 0.4, "nitrogen": 0}, "what": "one periodic stack of amorphous Hf₀.₆La₀.₄O₁.₈ and Si(001), with two interfaces", "formula": "Hf24La16O88Si88", "method": "A stack is periodic, with two abrupt interfaces on Si(001), and has no native oxide, interlayer, hydrogen or fixed charge. The insulator has just enough extra anions to take the electrons of the faces' cut bonds. The insulator was melted and quenched between the faces by the learned potential PET-MAD, with every mass set to 25 u, under restraints that keep the channel whole, its back bonds free of anions, the anions apart and the film unpolarised. Then r²SCAN relaxed it for up to about eight steps at one k-point, with the channel's inner planes held, and lined up the two sides by the potentials at their atoms. The insulator's edges are medians over 6 cells of the glass alone, which PET-MAD quenched and r²SCAN relaxed. They are from PBE0 with 1/ε∞ of exact exchange, in one snapshot of PET-MAD's zero-point and 300 K vibrations. The channel's edges are HSE06's at r²SCAN's lattice, with the valence edge raised as spin–orbit coupling raises r²SCAN's. The code is our DFT code, but for the channel's lattice and spin–orbit shift and the glass's ε∞, which are VASP's.", "check_against_measurements": {"summary": "This method failed its check, against internal photoemission from one group on 12 channels and photoemission from seven groups on silicon. Between channels, a change in the insulator's conduction edge over the channel's valence edge was 0.68 eV off (root mean square), where 0.5 was allowed and predicting no change gives 0.70. A change of insulator was 0.69 eV off for electrons, against 0.64, and 0.87 for holes, against 0.92. Without silica, both were about twice as far off as predicting no change. Against internal photoemission, the conduction edges of insulators other than silica lay 0.5 eV too low on silicon, on average, and 0.5 eV too high on germanium. Barriers for holes were 0.7 eV too high on average, and Al₂O₃'s and HfO₂'s on silicon 0.9 to 2.3 eV too high. Nine of the alloy channels weren't compared, SiGe among them. The channel's gap, which the barrier for electrons subtracts, is unchecked, as are the density, the permittivity and the bonds.", "properties": {}}, "caveats": ["The potential feels no long-range field, and it sets where the ions near the interface end up, and so the interface's dipole. Melting eight pairs again in r²SCAN moved their mean barriers by up to 0.7 eV, and the standard errors leave that out.", "A stack has a gap if r²SCAN gives it over 0.3 eV at its one k-point. The others are averaged in, and the mean is unsound if they are the majority.", "By our own rule, a cell is partly crystallised if its cations' strongest Bragg peak is over half a perfect crystal's. Glassy ones have 0.15 to 0.4 of it, and some lie between.", "The hybrid's gaps of these glasses can miss those of real films by about 2 eV either way. Silica's is 9.9 eV against a measured 8.9 (Afanas'ev and Stesmans, 2000)."], "against_photoemission": "This very pair wasn't compared. In the check's HfO₂ on Si, the insulator's conduction edge over the channel's valence edge is 0.65 eV below the median of 3 series of measurements (whose values span 0.1 eV), and the barrier for holes is 1.12 eV above the median of 6 series of measurements (whose values span 0.6 eV). In the check's Hf₀.₇Si₀.₃O₂ on Si, the insulator's conduction edge over the channel's valence edge is 0.37 eV below the median of 2 series of measurements (whose values span 0.5 eV), and the barrier for holes is 1.20 eV above the median of 2 series of measurements (whose values span 0.6 eV). In the check's Hf₀.₉Si₀.₁O₂ on Si, the insulator's conduction edge over the channel's valence edge is 0.25 eV below one group's measured value, and the barrier for holes is 0.63 eV above one group's measured value. This design may miss by another amount.", "this_stack": {"electron_barrier_ev": 1.821, "hole_barrier_ev": 2.898, "r2scan_gap_at_one_k_point_ev": 1.161}, "mean_of_all_stacks": {"electron_barrier_ev": 1.727, "hole_barrier_ev": 2.992, "percent_with_a_gap": 100.0}, "partly_crystallised": false, "strongest_bragg_peak_of_the_cations": 0.242, "mean_atom_of_the_channel_faces": {"bonds_to_insulator_anions": 2.0, "bonds_to_insulator_cations": 0.0, "bonds_along_the_face": 0.0, "share_with_under_four_bonds": 0.0}, "largest_force_left_ev_angstrom": 0.094, "quench_ps": 13.8, "structure_from_learned_potential": {"lattice_angstrom": [[10.88, 0.0, 0.0], [0.0, 10.88, 0.0], [0.0, 0.0, 31.46]], "sites_fractional": [["Si", 0.9736, 0.971, 0.4308], ["Si", 0.2665, 0.2691, 0.4349], ["Si", 0.9943, 0.4633, 0.4387], ["Si", 0.2788, 0.787, 0.4288], ["Si", 0.4928, 0.9825, 0.4178], ["Si", 0.776, 0.2611, 0.4424], ["Si", 0.4842, 0.4712, 0.4364], ["Si", 0.763, 0.758, 0.4383], ["Si", 0.1254, 0.368, 0.3899], ["Si", 0.3686, 0.1289, 0.3868], ["Si", 0.1225, 0.8742, 0.3869], ["Si", 0.3793, 0.622, 0.3934], ["Si", 0.6312, 0.3671, 0.3946], ["Si", 0.8731, 0.1254, 0.3924], ["Si", 0.6346, 0.8579, 0.3858], ["Si", 0.8828, 0.6185, 0.3963], ["Si", 0.9986, 0.2457, 0.3468], ["Si", 0.2457, 0.002, 0.3445], ["Si", 0.9971, 0.7425, 0.347], ["Si", 0.2489, 0.5016, 0.348], ["Si", 0.5033, 0.2526, 0.3469], ["Si", 0.7508, 0.0007, 0.3464], ["Si", 0.4984, 0.7421, 0.3455], ["Si", 0.7517, 0.4996, 0.3499], ["Si", 0.125, 0.125, 0.3026], ["Si", 0.375, 0.375, 0.3026], ["Si", 0.125, 0.625, 0.3026], ["Si", 0.375, 0.875, 0.3026], ["Si", 0.625, 0.125, 0.3026], ["Si", 0.875, 0.375, 0.3026], ["Si", 0.625, 0.625, 0.3026], ["Si", 0.875, 0.875, 0.3026], ["Si", 0.0, 0.0, 0.2594], ["Si", 0.25, 0.25, 0.2594], ["Si", 0.0, 0.5, 0.2594], ["Si", 0.25, 0.75, 0.2594], ["Si", 0.5, 0.0, 0.2594], ["Si", 0.75, 0.25, 0.2594], ["Si", 0.5, 0.5, 0.2594], ["Si", 0.75, 0.75, 0.2594], ["Si", 0.125, 0.375, 0.2161], ["Si", 0.375, 0.125, 0.2161], ["Si", 0.125, 0.875, 0.2161], ["Si", 0.375, 0.625, 0.2161], ["Si", 0.625, 0.375, 0.2161], ["Si", 0.875, 0.125, 0.2161], ["Si", 0.625, 0.875, 0.2161], ["Si", 0.875, 0.625, 0.2161], ["Si", 0.0, 0.25, 0.1729], ["Si", 0.25, 0.0, 0.1729], ["Si", 0.0, 0.75, 0.1729], ["Si", 0.25, 0.5, 0.1729], ["Si", 0.5, 0.25, 0.1729], ["Si", 0.75, 0.0, 0.1729], ["Si", 0.5, 0.75, 0.1729], ["Si", 0.75, 0.5, 0.1729], ["Si", 0.125, 0.125, 0.1297], ["Si", 0.375, 0.375, 0.1297], ["Si", 0.125, 0.625, 0.1297], ["Si", 0.375, 0.875, 0.1297], ["Si", 0.625, 0.125, 0.1297], ["Si", 0.875, 0.375, 0.1297], ["Si", 0.625, 0.625, 0.1297], ["Si", 0.875, 0.875, 0.1297], ["Si", 0.9987, 0.9968, 0.0862], ["Si", 0.2479, 0.2542, 0.0876], ["Si", 0.9984, 0.5017, 0.0849], ["Si", 0.2479, 0.7503, 0.085], ["Si", 0.4995, 0.0013, 0.086], ["Si", 0.7481, 0.2514, 0.0858], ["Si", 0.4965, 0.5042, 0.0875], ["Si", 0.7474, 0.7531, 0.0858], ["Si", 0.1284, 0.3785, 0.0424], ["Si", 0.3712, 0.1282, 0.0453], ["Si", 0.1173, 0.8676, 0.0409], ["Si", 0.3751, 0.6263, 0.0419], ["Si", 0.6202, 0.3811, 0.0446], ["Si", 0.872, 0.1225, 0.0434], ["Si", 0.6227, 0.8801, 0.041], ["Si", 0.8701, 0.6264, 0.0421], ["Si", 0.0192, 0.2302, 0.0039], ["Si", 0.2243, 0.0217, 0.0045], ["Si", 0.9703, 0.7625, 0.9951], ["Si", 0.2754, 0.4801, 0.9981], ["Si", 0.4794, 0.2716, 0.0031], ["Si", 0.7699, 0.9804, 0.9966], ["Si", 0.5124, 0.7389, 0.9984], ["Si", 0.7179, 0.5291, 0.001], ["O", 0.0392, 0.7144, 0.6795], ["O", 0.5883, 0.0104, 0.8725], ["O", 0.1591, 0.8312, 0.9015], ["La", 0.4857, 0.0168, 0.9357], ["O", 0.8118, 0.7835, 0.6674], ["O", 0.9597, 0.7197, 0.5058], ["O", 0.9696, 0.9382, 0.8643], ["O", 0.9884, 0.4849, 0.6584], ["O", 0.6426, 0.6885, 0.7311], ["O", 0.9859, 0.2036, 0.6239], ["O", 0.1031, 0.8996, 0.7462], ["O", 0.2779, 0.1817, 0.756], ["Hf", 0.9774, 0.9371, 0.7971], ["O", 0.2242, 0.7844, 0.4765], ["O", 0.8772, 0.6355, 0.8338], ["O", 0.0303, 0.0022, 0.4777], ["O", 0.9058, 0.541, 0.7545], ["O", 0.7235, 0.0232, 0.9494], ["Hf", 0.918, 0.6593, 0.6263], ["O", 0.1477, 0.618, 0.7641], ["O", 0.4524, 0.466, 0.7571], ["Hf", 0.7398, 0.129, 0.7701], ["O", 0.5572, 0.1458, 0.7732], ["O", 0.016, 0.2158, 0.7076], ["O", 0.1023, 0.5913, 0.873], ["O", 0.8604, 0.8776, 0.4496], ["O", 0.6016, 0.8552, 0.6043], ["Hf", 0.4951, 0.3919, 0.536], ["La", 0.5903, 0.8633, 0.6761], ["La", 0.7647, 0.2665, 0.9369], ["O", 0.4628, 0.0554, 0.677], ["O", 0.5413, 0.5479, 0.5757], ["O", 0.7518, 0.4762, 0.9548], ["O", 0.342, 0.6998, 0.5647], ["La", 0.3572, 0.5495, 0.6131], ["Hf", 0.9972, 0.7553, 0.8848], ["O", 0.8523, 0.1412, 0.8844], ["Hf", 0.8325, 0.235, 0.5744], ["O", 0.4808, 0.2133, 0.5262], ["O", 0.1767, 0.3927, 0.601], ["Hf", 0.4539, 0.5188, 0.8216], ["O", 0.8745, 0.802, 0.7613], ["O", 0.2813, 0.9762, 0.9602], ["La", 0.2521, 0.0051, 0.5033], ["O", 0.5684, 0.051, 0.4541], ["Hf", 0.6083, 0.0796, 0.5142], ["O", 0.7051, 0.7001, 0.4808], ["O", 0.817, 0.2612, 0.7988], ["La", 0.4843, 0.2654, 0.7143], ["O", 0.6751, 0.1171, 0.5752], ["Hf", 0.9263, 0.8881, 0.5204], ["O", 0.7688, 0.2909, 0.6329], ["O", 0.378, 0.7458, 0.7422], ["La", 0.7129, 0.584, 0.8872], ["Hf", 0.7741, 0.6519, 0.7756], ["O", 0.4903, 0.5478, 0.8846], ["La", 0.31, 0.6888, 0.9043], ["O", 0.379, 0.3552, 0.837], ["Hf", 0.1125, 0.2549, 0.7604], ["O", 0.7719, 0.5667, 0.6092], ["O", 0.0996, 0.2474, 0.881], ["Hf", 0.2468, 0.781, 0.785], ["O", 0.3702, 0.3641, 0.9847], ["O", 0.9667, 0.3339, 0.5454], ["O", 0.7153, 0.2202, 0.7134], ["Hf", 0.0846, 0.0329, 0.5989], ["O", 0.1032, 0.9074, 0.5507], ["O", 0.8735, 0.3766, 0.4534], ["La", 0.4159, 0.1254, 0.6025], ["Hf", 0.046, 0.5571, 0.7137], ["O", 0.374, 0.3698, 0.4446], ["Hf", 0.9358, 0.2721, 0.8474], ["O", 0.5473, 0.2149, 0.9618], ["O", 0.6354, 0.5836, 0.8137], ["O", 0.8842, 0.8138, 0.5843], ["O", 0.955, 0.2854, 0.9629], ["O", 0.2092, 0.2265, 0.4808], ["Hf", 0.756, 0.9476, 0.5934], ["O", 0.7045, 0.3714, 0.5561], ["O", 0.2431, 0.53, 0.9511], ["La", 0.5344, 0.7579, 0.5402], ["O", 0.3121, 0.4336, 0.5359], ["Hf", 0.647, 0.4324, 0.6191], ["O", 0.453, 0.6902, 0.6615], ["O", 0.12, 0.1241, 0.9863], ["O", 0.191, 0.1561, 0.5621], ["O", 0.0368, 0.1213, 0.7993], ["O", 0.0105, 0.5959, 0.577], ["La", 0.1603, 0.6552, 0.5282], ["Hf", 0.9405, 0.8696, 0.7011], ["La", 0.2455, 0.0211, 0.6942], ["O", 0.7295, 0.9255, 0.5268], ["O", 0.863, 0.0285, 0.7307], ["O", 0.8784, 0.8809, 0.9887], ["O", 0.7423, 0.2006, 0.4882], ["Hf", 0.0429, 0.5697, 0.8144], ["O", 0.4623, 0.7902, 0.9533], ["Hf", 0.8528, 0.1602, 0.6769], ["O", 0.2526, 0.9928, 0.6222], ["La", 0.2728, 0.3481, 0.8983], ["O", 0.4829, 0.3361, 0.6024], ["O", 0.3292, 0.6541, 0.8268], ["La", 0.853, 0.5367, 0.528], ["La", 0.4021, 0.1111, 0.8216], ["O", 0.3862, 0.8928, 0.4404], ["O", 0.7905, 0.9871, 0.8123], ["O", 0.3357, 0.1363, 0.8941], ["Hf", 0.1076, 0.3233, 0.6548], ["O", 0.5328, 0.5008, 0.4843], ["O", 0.1538, 0.4056, 0.7147], ["La", 0.1355, 0.0436, 0.9039], ["O", 0.0629, 0.4876, 0.4847], ["O", 0.0706, 0.7759, 0.8193], ["Hf", 0.77, 0.9726, 0.877], ["O", 0.7582, 0.0215, 0.6519], ["O", 0.298, 0.9315, 0.8152], ["Hf", 0.1544, 0.3261, 0.5401], ["O", 0.2615, 0.2217, 0.6633], ["O", 0.9929, 0.7081, 0.9485], ["O", 0.5463, 0.4593, 0.6746], ["O", 0.4573, 0.9705, 0.5349], ["O", 0.6194, 0.6373, 0.9878], ["O", 0.8334, 0.3926, 0.878], ["O", 0.0258, 0.9824, 0.6593], ["Hf", 0.4866, 0.6078, 0.717], ["O", 0.7982, 0.7939, 0.8928], ["O", 0.0589, 0.3826, 0.8061], ["O", 0.9096, 0.0551, 0.5661]]}, "structure_after_r2scan": {"lattice_angstrom": [[10.88, 0.0, 0.0], [0.0, 10.88, 0.0], [0.0, 0.0, 31.46]], "sites_fractional": [["Si", 0.9741, 0.9721, 0.4295], ["Si", 0.2678, 0.2697, 0.4333], ["Si", 0.9951, 0.4648, 0.4373], ["Si", 0.2793, 0.7881, 0.428], ["Si", 0.4938, 0.9829, 0.4169], ["Si", 0.7765, 0.2636, 0.4405], ["Si", 0.4853, 0.4717, 0.4343], ["Si", 0.7642, 0.7589, 0.4375], ["Si", 0.126, 0.3684, 0.389], ["Si", 0.3699, 0.1287, 0.3861], ["Si", 0.123, 0.874, 0.3863], ["Si", 0.3792, 0.623, 0.3929], ["Si", 0.6319, 0.3679, 0.3933], ["Si", 0.8736, 0.1265, 0.3916], ["Si", 0.635, 0.8577, 0.3853], ["Si", 0.8839, 0.6196, 0.396], ["Si", 0.9989, 0.2462, 0.346], ["Si", 0.2462, 0.0022, 0.3442], ["Si", 0.9971, 0.743, 0.3465], ["Si", 0.2497, 0.502, 0.3473], ["Si", 0.5036, 0.2531, 0.3462], ["Si", 0.751, 0.0005, 0.346], ["Si", 0.4985, 0.743, 0.345], ["Si", 0.7529, 0.5004, 0.3491], ["Si", 0.125, 0.125, 0.3026], ["Si", 0.375, 0.375, 0.3026], ["Si", 0.125, 0.625, 0.3026], ["Si", 0.375, 0.875, 0.3026], ["Si", 0.625, 0.125, 0.3026], ["Si", 0.875, 0.375, 0.3026], ["Si", 0.625, 0.625, 0.3026], ["Si", 0.875, 0.875, 0.3026], ["Si", 0.0, 0.0, 0.2594], ["Si", 0.25, 0.25, 0.2594], ["Si", 0.0, 0.5, 0.2594], ["Si", 0.25, 0.75, 0.2594], ["Si", 0.5, 0.0, 0.2594], ["Si", 0.75, 0.25, 0.2594], ["Si", 0.5, 0.5, 0.2594], ["Si", 0.75, 0.75, 0.2594], ["Si", 0.125, 0.375, 0.2161], ["Si", 0.375, 0.125, 0.2161], ["Si", 0.125, 0.875, 0.2161], ["Si", 0.375, 0.625, 0.2161], ["Si", 0.625, 0.375, 0.2161], ["Si", 0.875, 0.125, 0.2161], ["Si", 0.625, 0.875, 0.2161], ["Si", 0.875, 0.625, 0.2161], ["Si", 0.0, 0.25, 0.1729], ["Si", 0.25, 0.0, 0.1729], ["Si", 0.0, 0.75, 0.1729], ["Si", 0.25, 0.5, 0.1729], ["Si", 0.5, 0.25, 0.1729], ["Si", 0.75, 0.0, 0.1729], ["Si", 0.5, 0.75, 0.1729], ["Si", 0.75, 0.5, 0.1729], ["Si", 0.125, 0.125, 0.1297], ["Si", 0.375, 0.375, 0.1297], ["Si", 0.125, 0.625, 0.1297], ["Si", 0.375, 0.875, 0.1297], ["Si", 0.625, 0.125, 0.1297], ["Si", 0.875, 0.375, 0.1297], ["Si", 0.625, 0.625, 0.1297], ["Si", 0.875, 0.875, 0.1297], ["Si", 0.9988, 0.9966, 0.0863], ["Si", 0.2485, 0.2545, 0.0874], ["Si", 0.999, 0.502, 0.0848], ["Si", 0.249, 0.7495, 0.0851], ["Si", 0.5011, 0.0007, 0.0861], ["Si", 0.7484, 0.2517, 0.0859], ["Si", 0.497, 0.5043, 0.0872], ["Si", 0.7488, 0.7525, 0.0855], ["Si", 0.129, 0.3797, 0.0419], ["Si", 0.3754, 0.1295, 0.0454], ["Si", 0.1202, 0.8686, 0.0414], ["Si", 0.3768, 0.6279, 0.0412], ["Si", 0.6229, 0.3826, 0.0443], ["Si", 0.8724, 0.1237, 0.0435], ["Si", 0.625, 0.8805, 0.0405], ["Si", 0.8734, 0.6284, 0.0411], ["Si", 0.0215, 0.2292, 0.004], ["Si", 0.2294, 0.0212, 0.0054], ["Si", 0.9749, 0.7674, 0.9948], ["Si", 0.2772, 0.4805, 0.998], ["Si", 0.4822, 0.2732, 0.0028], ["Si", 0.7729, 0.982, 0.9964], ["Si", 0.5162, 0.7394, 0.9975], ["Si", 0.7206, 0.531, 0.0006], ["O", 0.0369, 0.7183, 0.6776], ["O", 0.5922, 0.0147, 0.8718], ["O", 0.1676, 0.8401, 0.8983], ["La", 0.4882, 0.0193, 0.9355], ["O", 0.8109, 0.7926, 0.6653], ["O", 0.9587, 0.724, 0.5042], ["O", 0.9746, 0.9435, 0.8634], ["O", 0.9836, 0.489, 0.6571], ["O", 0.6477, 0.6895, 0.7299], ["O", 0.9848, 0.2085, 0.6226], ["O", 0.1038, 0.9023, 0.7434], ["O", 0.2816, 0.1917, 0.7537], ["Hf", 0.983, 0.9426, 0.796], ["O", 0.2256, 0.7857, 0.4759], ["O", 0.8822, 0.6418, 0.8331], ["O", 0.0298, 0.0048, 0.4764], ["O", 0.9052, 0.5464, 0.753], ["O", 0.7265, 0.0263, 0.949], ["Hf", 0.9144, 0.6636, 0.6251], ["O", 0.1488, 0.6219, 0.7618], ["O", 0.4612, 0.468, 0.7569], ["Hf", 0.745, 0.1335, 0.7697], ["O", 0.5627, 0.1481, 0.7733], ["O", 0.0176, 0.2231, 0.7067], ["O", 0.1085, 0.5985, 0.8717], ["O", 0.8593, 0.8803, 0.4478], ["O", 0.5985, 0.8653, 0.6037], ["Hf", 0.4921, 0.3959, 0.534], ["La", 0.5884, 0.868, 0.6759], ["La", 0.7677, 0.2682, 0.9371], ["O", 0.4627, 0.0599, 0.6766], ["O", 0.5418, 0.5512, 0.573], ["O", 0.7583, 0.4775, 0.9546], ["O", 0.3409, 0.7024, 0.5645], ["La", 0.3595, 0.5504, 0.6125], ["Hf", 0.0046, 0.7619, 0.8839], ["O", 0.8578, 0.1459, 0.8837], ["Hf", 0.8334, 0.2384, 0.5732], ["O", 0.4804, 0.2174, 0.5243], ["O", 0.1745, 0.4, 0.5989], ["Hf", 0.4598, 0.5231, 0.8213], ["O", 0.876, 0.808, 0.7605], ["O", 0.2854, 0.977, 0.9607], ["La", 0.2509, 0.0087, 0.5026], ["O", 0.5701, 0.0506, 0.4532], ["Hf", 0.6078, 0.0838, 0.5131], ["O", 0.7069, 0.7028, 0.4806], ["O", 0.8217, 0.2654, 0.7986], ["La", 0.4903, 0.2684, 0.7148], ["O", 0.6755, 0.1215, 0.574], ["Hf", 0.9243, 0.8916, 0.5194], ["O", 0.7694, 0.2965, 0.6319], ["O", 0.3818, 0.7445, 0.7389], ["La", 0.7169, 0.5893, 0.8878], ["Hf", 0.7777, 0.6577, 0.7757], ["O", 0.4918, 0.5523, 0.8844], ["La", 0.3121, 0.6905, 0.9048], ["O", 0.3857, 0.3586, 0.8368], ["Hf", 0.1153, 0.2632, 0.7591], ["O", 0.7675, 0.5731, 0.6079], ["O", 0.1058, 0.2525, 0.8793], ["Hf", 0.2535, 0.7812, 0.7822], ["O", 0.372, 0.3646, 0.9844], ["O", 0.9666, 0.3356, 0.5435], ["O", 0.7181, 0.2277, 0.7135], ["Hf", 0.0857, 0.0372, 0.5978], ["O", 0.1022, 0.911, 0.5498], ["O", 0.8731, 0.3795, 0.4516], ["La", 0.416, 0.1269, 0.6021], ["Hf", 0.0443, 0.562, 0.7121], ["O", 0.3749, 0.3709, 0.4428], ["Hf", 0.9393, 0.2795, 0.8473], ["O", 0.5487, 0.2191, 0.9604], ["O", 0.6397, 0.5893, 0.8143], ["O", 0.8832, 0.8174, 0.5828], ["O", 0.9613, 0.2774, 0.961], ["O", 0.21, 0.2284, 0.4793], ["Hf", 0.7565, 0.9521, 0.5932], ["O", 0.7063, 0.3752, 0.5549], ["O", 0.2454, 0.5288, 0.9504], ["La", 0.5317, 0.7632, 0.5403], ["O", 0.3109, 0.4383, 0.5334], ["Hf", 0.648, 0.4349, 0.6172], ["O", 0.4593, 0.6905, 0.6599], ["O", 0.1233, 0.1224, 0.9878], ["O", 0.1905, 0.1596, 0.5607], ["O", 0.0421, 0.1259, 0.7964], ["O", 0.0045, 0.5998, 0.5755], ["La", 0.1578, 0.6594, 0.5281], ["Hf", 0.9418, 0.8748, 0.7], ["La", 0.2435, 0.0282, 0.6938], ["O", 0.7279, 0.9292, 0.5262], ["O", 0.8634, 0.0335, 0.7292], ["O", 0.8831, 0.8852, 0.9867], ["O", 0.7414, 0.2037, 0.4864], ["Hf", 0.047, 0.5768, 0.8133], ["O", 0.467, 0.7922, 0.9522], ["Hf", 0.8537, 0.1665, 0.6762], ["O", 0.2523, 0.9931, 0.621], ["La", 0.2817, 0.3492, 0.8986], ["O", 0.4819, 0.3409, 0.6004], ["O", 0.3347, 0.6585, 0.8251], ["La", 0.8496, 0.5396, 0.5263], ["La", 0.4044, 0.115, 0.8209], ["O", 0.3874, 0.8932, 0.4393], ["O", 0.7957, 0.9916, 0.8116], ["O", 0.3367, 0.1355, 0.8935], ["Hf", 0.1056, 0.3294, 0.6528], ["O", 0.5363, 0.5004, 0.4819], ["O", 0.1563, 0.4134, 0.7114], ["La", 0.1329, 0.0522, 0.9067], ["O", 0.0632, 0.4901, 0.4833], ["O", 0.0772, 0.7817, 0.8174], ["Hf", 0.7736, 0.9775, 0.8763], ["O", 0.7585, 0.0303, 0.6508], ["O", 0.3085, 0.938, 0.8063], ["Hf", 0.1538, 0.3301, 0.5385], ["O", 0.2562, 0.2232, 0.6593], ["O", 0.0036, 0.7162, 0.9479], ["O", 0.5465, 0.4595, 0.6731], ["O", 0.4546, 0.9754, 0.5336], ["O", 0.6224, 0.6378, 0.9854], ["O", 0.8358, 0.3979, 0.8774], ["O", 0.0249, 0.9891, 0.6582], ["Hf", 0.4937, 0.6068, 0.7155], ["O", 0.8035, 0.7988, 0.892], ["O", 0.0604, 0.3893, 0.8047], ["O", 0.9096, 0.0582, 0.5652]]}, "definitions": "The barrier for holes is the channel's valence edge less the insulator's, and that for electrons is the insulator's conduction edge less the channel's. By our own rule, the glass's valence edge passes over one filled level for every 20 anions, which in oxides usually puts it 0.2 to 0.7 eV under the highest, and with nitrogen can put it further. Its conduction edge passes over up to as many empty levels that are spread over fewer than ten atoms.", "run_times": ["r²SCAN and HSE06 on the channel's crystal in our DFT code (8 atoms): 26 s on 16 vCPUs (Intel Xeon).", "melt, quench and vibrations of the glass with PET-MAD, 6 runs (98 atoms): 1,473 to 1,861 s each on 4 vCPUs (AMD EPYC).", "r²SCAN relaxation of the glass in our DFT code, 6 runs (98 atoms): 194 to 507 s each on 16 vCPUs (AMD EPYC, Intel Xeon).", "levels of the glass in our DFT code, once with HSE06 and twice with dielectric-dependent PBE0, 6 runs (98 atoms): 481 to 1,260 s each on 16 vCPUs (AMD EPYC, Intel Xeon).", "melt and quench of the insulator on the channel with PET-MAD, 10 runs (216 atoms): 485 to 1,063 s each on 16 vCPUs (AMD EPYC, Intel Xeon).", "r²SCAN relaxation of the stack in our DFT code, 10 runs (216 atoms): 216 to 613 s each on 16 vCPUs (Intel Xeon)."]}